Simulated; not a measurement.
{"formula": "Tl3PbBr5", "space_group": "P2_12_12_1", "property": "large polarons", "method": {"name": "r²SCAN+rVV10, by Fröhlich's model and Feynman's solution of it, from the band masses, the Born charges and the vibrations at Γ, with the response to a field in r²SCAN", "program": "dft", "known_error": "In our tests on six simple semiconductors and halides, the electrons' coupling lay within 20% of the value that follows from measurements in five (listed by Devreese, arXiv:cond-mat/0004497) and was half of it in CuCl (whose measured phonon we took from memory), and holes, edges of d or f bands and compounds of Pb, Bi or Po weren't tested."}, "notes": ["Spin–orbit coupling is left out. Where an edge is made of the levels of Tl or Pb or Br, other than s levels, it can change that carrier's mass severalfold, and the other values change with the mass.", "Masses are in electron masses, at the polar phonons' energy from each band edge, and α is the Fröhlich coupling. The model leaves out short-range forces, which can trap a carrier whatever its α.", "Here k is in the reciprocal vectors of the cell that is given.", "The remaining notes are on the crystal's structure and ground state.", "Without spin–orbit coupling, the gap in r²SCAN+rVV10 of a halide of Tl or Pb is typically about 10% too narrow.", "With spin–orbit coupling a gap in r²SCAN+rVV10 is usually too narrow, so it needn't be nearer the real one than the gap without."], "caution": "Some of these results are doubtful; see the notes after them.", "values": {"electron_frohlich_coupling": 3.53, "electron_polaron_binding_meV": 55, "electron_polaron_mass_m_e": 1.4, "hole_frohlich_coupling": 5.53, "hole_polaron_binding_meV": null, "hole_polaron_mass_m_e": null, "mean_longitudinal_polar_phonon_meV": 15}, "structure": {"cell": {"a": 8.441, "b": 9.02, "c": 15.251}, "sites": [["Tl", "4a", 0.0618, 0.0926, 0.2878], ["Tl", "4a", 0.0811, 0.1694, 0.9782], ["Tl", "4a", 0.2204, 0.705, 0.054], ["Pb", "4a", 0.0723, 0.5394, 0.7948], ["Br", "4a", 0.0821, 0.9985, 0.521], ["Br", "4a", 0.0816, 0.8518, 0.8665], ["Br", "4a", 0.1031, 0.4445, 0.3897], ["Br", "4a", 0.2287, 0.2107, 0.7756], ["Br", "4a", 0.2381, 0.3416, 0.1505]], "relaxed_in": "r²SCAN+rVV10", "starting_structure": "a measured one from the Crystallography Open Database"}, "ground_state": {"method": "r²SCAN+rVV10", "program": "dft", "energy_above_hull_meV_per_atom": 0, "magnetic_order": "none"}, "notes_on_the_results": {"notes": ["ε∞ is 5.27 and ε₀ is 23.8, and 1/ε∞ − 1/ε₀, as a mean over directions, is 0.148. The longitudinal polar modes that screen most lie between 12 and 17 meV.", "Electrons, at a point near k = (0.36, 0.39, 0): the conductivity mass is 0.60, and α uses ⟨√m⟩² = 0.62. Summed over the polar modes, α is 3.53, and with a mean phonon of 15 meV the length √(ħ/2mω) is 20.3 Å. The polaron is bound by 55.4 meV, and its mass is 1.4. The band is no ellipsoid, and by a rough estimate its warping could change the polaron's mass by a tenth to a fifth.", "Holes, at a point near k = (0.32, 0.38, 0): the conductivity mass is 1.3, and α uses ⟨√m⟩² = 1.5. Summed over the polar modes, α is 5.53, and with a mean phonon of 15 meV the length √(ħ/2mω) is 12.9 Å. The polaron is bound by 91.2 meV, and its mass is 9.4. With the band's anisotropy, the coupling adds to the polaron's mass, to first order, as α = 6.76 would in a round band. By direction and band, the masses run from about 0.67 to 5.1 or more, so one mass stands for them only roughly. The polaron's binding and mass count as no value, since so strongly coupled a carrier may well trap itself and hop, which a large polaron's model doesn't describe.", "Each band within 0.12 eV of an edge is calculated out to 0.4 Å⁻¹ from it, and interpolated smoothly between the calculated directions. The conductivity mass is from the carriers' mean squared speed in those bands, by Boltzmann's weights. Their kT is set to two fifths of the phonons' energy, so that a parabolic band's current would be carried at that energy.", "For the coupling and the range of masses, a band is taken as a parabola in each direction, which understates α and the polaron's mass where it flattens further out. Where it doesn't reach the phonons' energy, the parabola is fitted where it comes nearest to that, and is rough. In the coupling, a split-off band counts by its Boltzmann factor at 300 K, or is left out if it's over 0.04 eV away and flat in some direction. A polaron's mass is the conductivity mass times the factor that Feynman's whole solution gives for the ellipsoid that best fits its band.", "The lowest vibration at Γ, at 18 cm⁻¹, is too near zero to tell whether the crystal would distort.", "The remaining notes are on the crystal's structure and ground state.", "The ground state's band edges weren't searched for again with spin–orbit coupling, so its gap with that may be too wide."]}, "run_times": {"this_property": ["r²SCAN+rVV10 finite-difference Γ-point phonons with their ground state (36 atoms, 8 k-points): 10 min on 16 vCPUs (Intel Xeon).", "r²SCAN DFPT permittivity and Born charges with their ground state (36 atoms, 8 k-points, further k-points of its own for the field's response): 73 s on 16 vCPUs (Intel Xeon).", "r²SCAN+rVV10 single point with band energies, 3 runs (36 atoms, 8 k-points): from 5 s (bands at 1 k-point) to 8.6 min (bands at 197 k-points) on 16 vCPUs, summing to 17 min.", "Together these used 7.5 vCPU-hours."]}}